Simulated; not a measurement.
{"material": "amorphous Al₀.₉Ta₀.₁O₁.₆ on InAs", "family": "amorphous insulators on silicon, germanium and other cubic channels", "design": {"channel": "InAs", "host": "Al", "guest": "Ta", "share": 0.1, "nitrogen": 0}, "what": "one cell of amorphous Al₀.₉Ta₀.₁O₁.₆", "formula": "Al41Ta5O74", "method": "Quenched from the melt with the learned potential PET-MAD, which also gave the vibrations, and relaxed with its cell in r²SCAN (our DFT code). The gap with vibrations is from one snapshot, so its difference from the gap at rest is noisy. A gap is at Γ. It passes over one filled level for every 20 anions, and up to as many empty ones that are spread over fewer than ten atoms. The number of empty levels that are passed over is 3 in r²SCAN, 2 in HSE06, and in dielectric-dependent PBE0 2 at rest and 4 in the snapshot. So those four gaps may not all end on the same level. With 2 empty levels passed over in each, and the same filled ones, the gaps would be 4.51, 5.67, 7.27 and 6.77 eV. Our DFT code is version 0.2.0, and VASP is version 6.6.1, in our patched build r10. PET-MAD gives forces in two ways, as the gradient of its energy and by a quicker direct prediction, which needn't agree with it. This cell was quenched with the gradient, and the glasses in the method's own check against measurements with the direct forces. The optical permittivity is from r²SCAN in VASP.", "check_against_measurements": {"summary": "This method failed its check, against internal photoemission from one group on 12 channels and photoemission from seven groups on silicon. Between channels, a change in the insulator's conduction edge over the channel's valence edge was 0.68 eV off (root mean square), where 0.5 was allowed and predicting no change gives 0.70. A change of insulator was 0.69 eV off for electrons, against 0.64, and 0.87 for holes, against 0.92. Without silica, both were about twice as far off as predicting no change. Against internal photoemission, the conduction edges of insulators other than silica lay 0.5 eV too low on silicon, on average, and 0.5 eV too high on germanium. Barriers for holes were 0.7 eV too high on average, and Al₂O₃'s and HfO₂'s on silicon 0.9 to 2.3 eV too high. Nine of the alloy channels weren't compared, SiGe among them. The channel's gap, which the barrier for electrons subtracts, is unchecked, as are the density, the permittivity and the bonds.", "properties": {}}, "caveats": ["By our own rule, a cell is partly crystallised if its cations' strongest Bragg peak is over half a perfect crystal's. Glassy ones have 0.15 to 0.4 of it, and some lie between.", "The hybrid's gaps of these glasses can miss those of real films by about 2 eV either way. Silica's is 9.9 eV against a measured 8.9 (Afanas'ev and Stesmans, 2000)."], "quench_ps": 13.8, "partly_crystallised": false, "density_g_cm3": 3.9, "optical_permittivity_zz": 2.992, "gap_ev": {"r2scan": 4.521, "hse06": 5.666, "dielectric_dependent_pbe0": 7.265, "dielectric_dependent_pbe0_with_vibrations": 6.97}, "cations": {"Al": {"anions_around": 4.585, "median_bond_angstrom": 1.817}, "Ta": {"anions_around": 6.4, "median_bond_angstrom": 1.997}}, "largest_force_left_ev_angstrom": 0.02, "structure_from_learned_potential": {"lattice_angstrom": [[11.123, 0.0, 0.0], [0.0, 11.123, 0.0], [0.0, 0.0, 11.123]], "sites_fractional": [["O", 0.8398, 0.0334, 0.1932], ["Al", 0.0302, 0.4631, 0.627], ["Al", 0.182, 0.4135, 0.0998], ["Al", 0.4767, 0.9556, 0.1362], ["Ta", 0.674, 0.5606, 0.9833], ["O", 0.2482, 0.8101, 0.3156], ["O", 0.2144, 0.2744, 0.7451], ["O", 0.3396, 0.0507, 0.7761], ["O", 0.4116, 0.7877, 0.1416], ["Al", 0.4585, 0.5744, 0.8013], ["O", 0.9269, 0.8226, 0.5316], ["Al", 0.864, 0.6768, 0.1268], ["O", 0.5526, 0.2951, 0.1529], ["O", 0.8477, 0.6336, 0.9785], ["Al", 0.5885, 0.0012, 0.4242], ["Al", 0.6015, 0.0021, 0.9347], ["O", 0.8453, 0.2434, 0.0221], ["Al", 0.0042, 0.1893, 0.998], ["O", 0.3485, 0.0204, 0.5672], ["Al", 0.678, 0.2206, 0.0779], ["O", 0.8177, 0.9651, 0.7258], ["O", 0.3442, 0.4754, 0.0983], ["O", 0.9641, 0.0318, 0.9907], ["O", 0.8518, 0.6751, 0.7286], ["O", 0.1741, 0.8799, 0.5329], ["O", 0.5992, 0.0761, 0.0764], ["Al", 0.7935, 0.1113, 0.3231], ["O", 0.4232, 0.3249, 0.34], ["Al", 0.5274, 0.3097, 0.8537], ["O", 0.5444, 0.469, 0.887], ["O", 0.7778, 0.2191, 0.7174], ["O", 0.4602, 0.9958, 0.3038], ["Al", 0.2824, 0.5713, 0.5602], ["O", 0.5475, 0.6167, 0.6758], ["O", 0.0336, 0.3383, 0.0878], ["O", 0.657, 0.2588, 0.9219], ["O", 0.973, 0.2358, 0.846], ["O", 0.402, 0.2743, 0.9511], ["Al", 0.3716, 0.6311, 0.0637], ["Al", 0.1953, 0.6355, 0.2871], ["O", 0.2934, 0.3987, 0.5367], ["O", 0.1928, 0.4195, 0.9371], ["Ta", 0.8767, 0.3708, 0.1582], ["Al", 0.1634, 0.5266, 0.8145], ["Al", 0.058, 0.8293, 0.4297], ["O", 0.7364, 0.9403, 0.3983], ["Al", 0.4754, 0.0248, 0.685], ["Al", 0.3941, 0.8336, 0.8577], ["Al", 0.5912, 0.2976, 0.3116], ["O", 0.2806, 0.5582, 0.3989], ["O", 0.9739, 0.4842, 0.4883], ["O", 0.1171, 0.8644, 0.064], ["O", 0.1493, 0.5648, 0.6464], ["Al", 0.7551, 0.9256, 0.1191], ["O", 0.4727, 0.2832, 0.711], ["O", 0.5897, 0.0644, 0.7955], ["Al", 0.2225, 0.1222, 0.1187], ["Al", 0.8985, 0.8263, 0.6882], ["O", 0.9326, 0.5541, 0.1947], ["O", 0.2306, 0.8505, 0.8234], ["O", 0.6393, 0.1498, 0.3687], ["O", 0.7883, 0.4607, 0.8556], ["Al", 0.9133, 0.5745, 0.8471], ["Al", 0.2515, 0.2738, 0.8988], ["O", 0.5304, 0.6093, 0.0746], ["Al", 0.7096, 0.0854, 0.689], ["Al", 0.4124, 0.3339, 0.102], ["O", 0.058, 0.6814, 0.3612], ["O", 0.0277, 0.9386, 0.319], ["O", 0.5546, 0.6748, 0.3361], ["O", 0.0928, 0.0642, 0.6911], ["Ta", 0.2687, 0.3782, 0.3623], ["O", 0.6178, 0.8711, 0.1663], ["Al", 0.8801, 0.9658, 0.8781], ["O", 0.3124, 0.9934, 0.1257], ["Al", 0.1037, 0.8007, 0.915], ["Al", 0.9847, 0.3091, 0.4422], ["O", 0.9845, 0.8558, 0.8224], ["Ta", 0.2243, 0.9662, 0.6846], ["O", 0.7134, 0.6493, 0.1669], ["O", 0.7454, 0.9363, 0.9568], ["O", 0.1693, 0.165, 0.9736], ["Al", 0.9413, 0.5651, 0.3583], ["O", 0.1634, 0.4724, 0.2474], ["Al", 0.3388, 0.3467, 0.6758], ["Al", 0.5605, 0.7258, 0.1891], ["O", 0.8056, 0.6547, 0.3901], ["Al", 0.5008, 0.7592, 0.5896], ["O", 0.33, 0.4923, 0.7509], ["Al", 0.2537, 0.8366, 0.1514], ["O", 0.3802, 0.6771, 0.902], ["O", 0.0219, 0.3035, 0.5987], ["O", 0.2279, 0.6713, 0.133], ["O", 0.8866, 0.8291, 0.1316], ["Al", 0.0766, 0.0978, 0.3397], ["O", 0.2307, 0.0587, 0.3636], ["O", 0.7385, 0.4376, 0.0884], ["Al", 0.0632, 0.217, 0.7208], ["O", 0.47, 0.8597, 0.72], ["O", 0.6587, 0.4312, 0.353], ["O", 0.4735, 0.9173, 0.9646], ["O", 0.355, 0.7025, 0.5819], ["Al", 0.7775, 0.8004, 0.4624], ["O", 0.009, 0.4666, 0.7805], ["O", 0.7632, 0.2473, 0.2219], ["Al", 0.8085, 0.2948, 0.8535], ["O", 0.648, 0.686, 0.8686], ["O", 0.6817, 0.7725, 0.5891], ["Al", 0.9905, 0.9588, 0.1484], ["O", 0.4909, 0.8715, 0.474], ["O", 0.2715, 0.2728, 0.1603], ["O", 0.5975, 0.0511, 0.5797], ["Al", 0.6905, 0.675, 0.7165], ["O", 0.914, 0.3823, 0.3212], ["Ta", 0.3323, 0.934, 0.4092], ["Al", 0.675, 0.5798, 0.3253], ["O", 0.1348, 0.2693, 0.3851], ["O", 0.0829, 0.6459, 0.8893], ["O", 0.9331, 0.1567, 0.3997], ["O", 0.0756, 0.1052, 0.1772]]}, "structure_after_r2scan": {"lattice_angstrom": [[11.285, -0.173, 0.039], [-0.173, 10.719, -0.085], [0.039, -0.085, 11.251]], "sites_fractional": [["O", 0.8434, 0.0223, 0.2047], ["Al", 0.0247, 0.4471, 0.6359], ["Al", 0.1909, 0.4089, 0.1003], ["Al", 0.4839, 0.9593, 0.1303], ["Ta", 0.6646, 0.5543, 0.9802], ["O", 0.2585, 0.8075, 0.3104], ["O", 0.2168, 0.2551, 0.7553], ["O", 0.3378, 0.0402, 0.7903], ["O", 0.4174, 0.7892, 0.1375], ["Al", 0.4716, 0.5753, 0.8009], ["O", 0.9231, 0.8292, 0.5377], ["Al", 0.8571, 0.6763, 0.1237], ["O", 0.5427, 0.3105, 0.1663], ["O", 0.8242, 0.6402, 0.9765], ["Al", 0.59, 0.0076, 0.4291], ["Al", 0.6071, 0.0229, 0.9365], ["O", 0.8968, 0.3088, 0.9716], ["Al", 0.0234, 0.2034, 0.9802], ["O", 0.3508, 0.0158, 0.5719], ["Al", 0.6631, 0.2445, 0.0889], ["O", 0.8164, 0.9892, 0.7225], ["O", 0.3463, 0.4673, 0.0756], ["O", 0.9628, 0.0503, 0.0132], ["O", 0.8389, 0.6974, 0.7319], ["O", 0.1711, 0.8521, 0.5222], ["O", 0.5892, 0.0916, 0.0807], ["Al", 0.7938, 0.1034, 0.3271], ["O", 0.4208, 0.319, 0.3667], ["Al", 0.5373, 0.2788, 0.8455], ["O", 0.5369, 0.4489, 0.8809], ["O", 0.7686, 0.247, 0.7148], ["O", 0.467, 0.0015, 0.3045], ["Al", 0.2825, 0.5712, 0.5928], ["O", 0.5423, 0.6262, 0.6642], ["O", 0.0493, 0.3151, 0.1137], ["O", 0.6689, 0.2591, 0.9312], ["O", 0.9842, 0.1585, 0.8245], ["O", 0.4139, 0.241, 0.9475], ["Al", 0.3717, 0.6298, 0.0559], ["Al", 0.204, 0.6351, 0.2975], ["O", 0.2683, 0.3758, 0.5453], ["O", 0.1611, 0.4365, 0.9493], ["Ta", 0.8905, 0.3741, 0.1455], ["Al", 0.1163, 0.5258, 0.8376], ["Al", 0.046, 0.8204, 0.4325], ["O", 0.7354, 0.949, 0.4049], ["Al", 0.4691, 0.0568, 0.6883], ["Al", 0.3949, 0.8415, 0.8597], ["Al", 0.5735, 0.3032, 0.3257], ["O", 0.2743, 0.5602, 0.4275], ["O", 0.9697, 0.478, 0.4993], ["O", 0.1225, 0.8684, 0.0641], ["O", 0.1469, 0.5469, 0.6777], ["Al", 0.766, 0.9307, 0.1035], ["O", 0.4547, 0.2463, 0.7099], ["O", 0.5863, 0.0926, 0.7994], ["Al", 0.2248, 0.1187, 0.1231], ["Al", 0.8951, 0.8503, 0.6931], ["O", 0.9325, 0.5561, 0.1861], ["O", 0.2287, 0.8384, 0.8275], ["O", 0.6454, 0.1591, 0.3626], ["O", 0.7598, 0.4828, 0.8362], ["Al", 0.8909, 0.5928, 0.8411], ["Al", 0.2901, 0.1712, 0.8687], ["O", 0.5285, 0.6058, 0.0719], ["Al", 0.7084, 0.1013, 0.6872], ["Al", 0.4116, 0.3249, 0.0882], ["O", 0.0591, 0.6708, 0.3618], ["O", 0.024, 0.93, 0.3251], ["O", 0.553, 0.6751, 0.331], ["O", 0.1204, 0.0284, 0.6682], ["Ta", 0.2669, 0.3736, 0.3757], ["O", 0.6267, 0.8741, 0.1512], ["Al", 0.8973, 0.0167, 0.872], ["O", 0.3213, 0.9948, 0.1289], ["Al", 0.0919, 0.8163, 0.9152], ["Al", 0.9812, 0.3082, 0.4426], ["O", 0.9826, 0.8839, 0.8239], ["Ta", 0.2414, 0.9157, 0.6656], ["O", 0.712, 0.6453, 0.1728], ["O", 0.7538, 0.9726, 0.9494], ["O", 0.1802, 0.1544, 0.9762], ["Al", 0.9381, 0.555, 0.3607], ["O", 0.1856, 0.4711, 0.2523], ["Al", 0.3327, 0.3361, 0.6776], ["Al", 0.5632, 0.7262, 0.1855], ["O", 0.808, 0.6574, 0.3912], ["Al", 0.4953, 0.7717, 0.5969], ["O", 0.3604, 0.4925, 0.7167], ["Al", 0.2575, 0.8348, 0.1469], ["O", 0.384, 0.6769, 0.899], ["O", 0.0262, 0.2847, 0.6006], ["O", 0.2332, 0.6659, 0.1354], ["O", 0.8921, 0.83, 0.112], ["Al", 0.0776, 0.0943, 0.3488], ["O", 0.2308, 0.059, 0.3811], ["O", 0.7367, 0.4278, 0.0773], ["Al", 0.0793, 0.1809, 0.7045], ["O", 0.4692, 0.877, 0.7224], ["O", 0.6635, 0.4302, 0.3573], ["O", 0.4821, 0.9257, 0.962], ["O", 0.3356, 0.7287, 0.6102], ["Al", 0.7775, 0.8066, 0.4679], ["O", 0.9716, 0.461, 0.782], ["O", 0.7852, 0.2392, 0.1898], ["Al", 0.7997, 0.3242, 0.8474], ["O", 0.6234, 0.6785, 0.8608], ["O", 0.679, 0.7872, 0.59], ["Al", 0.9928, 0.9628, 0.1524], ["O", 0.4903, 0.8724, 0.4736], ["O", 0.2823, 0.2682, 0.1654], ["O", 0.5945, 0.0673, 0.5817], ["Al", 0.6824, 0.6855, 0.7134], ["O", 0.9208, 0.3864, 0.317], ["Ta", 0.339, 0.9373, 0.4015], ["Al", 0.675, 0.5837, 0.3254], ["O", 0.1266, 0.2662, 0.3832], ["O", 0.0429, 0.6597, 0.8872], ["O", 0.9286, 0.1524, 0.4031], ["O", 0.0918, 0.0928, 0.1936]]}, "run_times": ["r²SCAN and HSE06 on the channel's crystal in our DFT code (8 atoms): 52 s on 16 vCPUs (AMD EPYC).", "melt and quench of the insulator on the channel with PET-MAD, 10 runs (282 atoms): 761 to 1,756 s each on 16 vCPUs (AMD EPYC, Intel Xeon).", "r²SCAN relaxation of the stack in our DFT code, 10 runs (282 atoms): 248 to 1,060 s each on 16 vCPUs (AMD EPYC, Intel Xeon).", "melt, quench and vibrations of the glass with PET-MAD, on its energy's gradient, 6 runs (120 atoms): 2,343 to 4,882 s each on 4 vCPUs (AMD EPYC, Intel Xeon).", "r²SCAN relaxation of the glass in our DFT code, 6 runs (120 atoms): 90 to 386 s each on 16 vCPUs (AMD EPYC, Intel Xeon).", "levels of the glass in our DFT code, once with HSE06 and twice with dielectric-dependent PBE0, 6 runs (120 atoms): 142 to 368 s each on 16 vCPUs (AMD EPYC)."]}